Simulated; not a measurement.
{"formula": "LiAl", "space_group": "Fd-3m", "property": "relaxed structure and ground state", "method": {"name": "MS2", "program": "VASP 6.6.1", "in_general": "The crystal is relaxed with density functional theory in VASP, a plane-wave PAW code, using MS2, a meta-GGA functional, with spin. DFT starts from a learned potential's guess (PET-MAD or PET-OMat) where that lies near the starting structure, and from the starting structure too where the guess goes far. A few collinear magnetic orders are tried wherever a moment survives, and the relaxation keeps the starting symmetry unless such an order lowers it. All this is at 0 K, for perfectly ordered crystals, without zero-point energy, spin–orbit coupling, a Hubbard U or long-range dispersion forces. VASP gives the energies, forces and stresses, and our own optimiser moves the atoms and the cell, with the stress corrected for the finite cutoff. In our tests, runs on one structure settled in states up to 0.17 eV per atom apart, and volumes were up to 8% too small."}, "values": {"volume_Å3_per_atom": 15.73, "density_g_per_cm3": 1.79, "formation_energy_eV_per_atom": -0.217, "band_gap_eV": 0.0, "magnetic_order": "none"}, "structure": {"origin_choice": 2, "cell": {"a": 6.314}, "sites": [["Li", "8a", 0.125, 0.125, 0.125], ["Al", "8b", 0.375, 0.375, 0.375]], "relaxed_in": "MS2", "starting_structure": "a calculated one from the Materials Project", "before_relaxation": {"space_group": "Fd-3m", "origin_choice": 2, "cell": {"a": 6.327}, "sites": [["Li", "8a", 0.125, 0.125, 0.125], ["Al", "8b", 0.375, 0.375, 0.375]]}}, "notes_on_the_results": {"notes": ["Relaxed LiAl: space group Fd-3m, 4 atoms in the primitive cell, 15.73 Å³ per atom, 1.79 g/cm³", "Neighbours: Li has 4 Li at 2.73 Å and 10 Al (4 at 2.73 and 6 at 3.16 Å). Al has 10 Li (4 at 2.73 and 6 at 3.16 Å) and 4 Al at 2.73 Å.", "Formation energy: −0.217 eV per atom, from bcc Li (space group Im-3m) and fcc Al (space group Fm-3m).", "Magnetism: no moments survive from a start with parallel spins.", "Band gap (MS2): none, as the valence and conduction bands overlap, by at least 0.15 eV. The density of states at the Fermi level, averaged over about 0.1 eV, is 0.11 per eV per atom."]}, "run_times": {"this_calculation": ["VASP, MS2 single point (4 atoms, 4×4×4 k-mesh, spin-polarised, light settings): 30 s on 4 vCPUs (AMD EPYC).", "The learned potential PET-OMat, finite-difference Hessian to precondition DFT's relaxation, 2 runs (4 atoms): 9 to 14 s each on 4 vCPUs.", "VASP, MS2 relaxation, 2 runs (4 atoms, 3 steps): 83 s (7×7×7 k-mesh) and 2.9 min (12×12×12 k-mesh) on 4 vCPUs (AMD EPYC).", "VASP, MS2 single point with band energies (4 atoms, 9×9×9 k-mesh, bands at 292 k-points): 5.3 min on 4 vCPUs (AMD EPYC).", "Together these used 42 vCPU-minutes."]}}